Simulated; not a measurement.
{"formula": "Sr2CaWO6", "space_group": "P2_1/c", "property": "lattice thermal conductivity", "of": {"temperature_K": 600}, "method": {"name": "the phonons' Boltzmann equation with three-phonon, four-phonon and isotope scattering, and wave-like tunnelling between branches, on forces from r²SCAN", "program": "The DFT code, phono3py 4.13 and FourPhonon 1.3, with our own scripts for the force constants", "known_error": "In our test of r²SCAN near 300 K on 7 crystals with such strongly damped phonons, it was typically a factor of 1.4 from the measured value, and mostly too low."}, "notes": ["The conductivity is a mean over directions, for the perfect lattice as it is at 0 K, whether or not that survives to this temperature.", "The force constants were fitted to the forces in 70 randomly displaced supercells, with Born charges found by perturbation theory with r²SCAN.", "The strongest bonds set the cubic forces' share, which says little of a loosely held atom.", "The carriers' medians are weighted by the heat that each mode carries, and that of the free path needn't be the product of the other two. These medians follow whichever modes still carry the heat, so more scattering can raise them.", "Branches are counted from the lowest at each wavevector.", "The phonons' mesh has 315 wavevectors, and a listed mode's share of the heat is that of all its equivalent wavevectors together. The modes nearest Γ also stand for the longer waves that the mesh misses, so their shares, and those of the lowest frequencies, depend on the mesh. The four-phonon rates are sampled at random, so the lifetime and share of a mode that is scattered mostly that way can be far off.", "Tunnelling between branches is in the conductivity, and is left out of the shares of the heat and of the medians.", "The grains' walls are taken to scatter every phonon. The values by axis within one grain have the bulk crystal's tunnelling.", "Wavevectors q are in the reciprocal axes of the conventional cell.", "The values leave out spin–orbit coupling.", "The remaining notes are on the crystal's structure and ground state.", "In a wide-gap oxide of Ti, V, Nb, Ta, Mo or W, the gap in r²SCAN is typically 0 to 15% below the measured edge of absorption, by our tests."], "caution": "Some of these results are doubtful; see the notes after them.", "structure": {"cell": {"a": 5.759, "b": 5.876, "c": 10.026, "beta": 125.22}, "sites": [["Sr", "4e", 0.2391, 0.0426, 0.7485], ["Ca", "2a", 0, 0, 0], ["W", "2d", 0.5, 0, 0.5], ["O", "4e", 0.1918, 0.1874, 0.4602], ["O", "4e", 0.2691, 0.7325, 0.4524], ["O", "4e", 0.3557, 0.0271, 0.2733]], "relaxed_in": "r²SCAN", "starting_structure": "a measured one from the Crystallography Open Database"}, "values": {"conductivity_W_per_m_K": 1.6, "conductivity_by_axis_W_per_m_K": {"a": 1.6, "b": 1.5, "c": 1.6}, "principal_conductivities_W_per_m_K": [1.5, 1.6, 1.7], "isotopically_pure_conductivity_W_per_m_K": 1.6, "conductivity_in_100_nm_grains_W_per_m_K": 1.4, "conductivity_by_axis_within_one_100_nm_grain_W_per_m_K": {"a": 1.4, "b": 1.4, "c": 1.5}, "frequency_below_which_heat_is_carried_in_100_nm_grains_cm-1": {"50%": 62, "90%": 262}, "percent_of_heat_by_the_lowest_three_branches_in_100_nm_grains": 70, "lattice_thermal_diffusivity_mm2_per_s": 0.56, "isochoric_heat_capacity_MJ_per_m3_K": 2.81, "heat_carriers": {"median_free_path_nm": 12, "median_speed_km_per_s": 2.9, "median_lifetime_ps": 3.6, "percent_of_heat_capacity_that_carries_half_the_heat": 0.43}, "frequency_below_which_heat_is_carried_cm-1": {"50%": 54, "90%": 229}, "percent_of_heat_by_frequency_cm-1": {"0 to 50": 47, "50 to 100": 34, "100 to 150": 7, "150 to 200": 2, "200 to 250": 1, "250 to 300": 2, "300 to 350": 1, "350 to 400": 3, "over 400": 3}, "percent_of_heat_by_branch": {"1": 23, "2": 24, "3": 28, "4": 2, "5": 2, "6": 1, "7 to 60": 20}, "modes_that_carry_the_most_heat": [{"branch": 3, "at": "q = (1/9, 0, −1/45)", "equivalent_wavevectors": 2, "frequency_cm-1": 44, "speed_km_per_s": 5.9, "lifetime_ps": 9.0, "percent_of_heat": 4.9}, {"branch": 3, "at": "q = (0, 0, 1/5)", "equivalent_wavevectors": 2, "frequency_cm-1": 49, "speed_km_per_s": 5.7, "lifetime_ps": 6.7, "percent_of_heat": 3.7}, {"branch": 3, "at": "q = (1/9, 1/7, −1/45)", "equivalent_wavevectors": 4, "frequency_cm-1": 62, "speed_km_per_s": 5.1, "lifetime_ps": 4.3, "percent_of_heat": 3.4}, {"branch": 3, "at": "q = (0, 1/7, 1/5)", "equivalent_wavevectors": 4, "frequency_cm-1": 66, "speed_km_per_s": 5.3, "lifetime_ps": 3.9, "percent_of_heat": 3.3}, {"branch": 3, "at": "q = (0, 1/7, 0)", "equivalent_wavevectors": 2, "frequency_cm-1": 45, "speed_km_per_s": 5.1, "lifetime_ps": 5.4, "percent_of_heat": 2.8}, {"branch": 3, "at": "q = (1/9, 0, −2/9)", "equivalent_wavevectors": 2, "frequency_cm-1": 45, "speed_km_per_s": 5.5, "lifetime_ps": 5.4, "percent_of_heat": 2.7}, {"branch": 1, "at": "q = (0, 1/7, 0)", "equivalent_wavevectors": 2, "frequency_cm-1": 26, "speed_km_per_s": 3.1, "lifetime_ps": 12, "percent_of_heat": 2.3}, {"branch": 2, "at": "q = (0, 1/7, 0)", "equivalent_wavevectors": 2, "frequency_cm-1": 29, "speed_km_per_s": 3.4, "lifetime_ps": 9.8, "percent_of_heat": 2.2}], "heat_capacity_weighted_anharmonic_linewidth_percent_of_frequency": 7.8, "cubic_forces_at_classical_thermal_displacements_percent_of_harmonic": 23, "four_phonon_percent_of_heat_carrying_phonons_scattering": 19, "tunnelling_percent_of_conductivity": 37}, "ground_state": {"method": "r²SCAN", "program": "dft", "energy_above_hull_meV_per_atom": 0, "magnetic_order": "none"}, "notes_on_the_results": {"notes": ["The direction of the lowest principal value lies along b.", "The conductivity would be 17% higher without four-phonon scattering, and unchanged in the relaxation-time approximation.", "Our own correction for the longest sound waves, which phono3py's mesh samples poorly, gives 12% of the conductivity.", "Tunnelling isn't calculated again for the mean values without four-phonon scattering, with one isotope of each element and in grains, but is held at 0.58 W/(m K).", "By the fitted force constants, the lowest optical mode at Γ is 80 cm⁻¹, with 42% of its kinetic energy on W, 41% on Sr and 15% on O; and the lowest mode of the waves that double the cell, at q = (0, 0, 1/2), is 59 cm⁻¹, moving the atoms mostly along a, with 37% of its kinetic energy on Sr, 36% on W and 20% on O.", "At 600 K its phonons are strongly damped. Heat then also shifts their frequencies, which is left out, and can change the value by a third or more.", "A separate calculation of its harmonic spectrum, by frozen waves, found no imaginary mode at its own wavevectors."]}, "run_times": {"this_property": ["Drawing of randomly displaced supercells: 2 s on 4 vCPUs (Intel Xeon).", "r²SCAN single point, 74 runs: from 8 s (60 atoms, 6 k-points) to 30 s (100 atoms, 9 k-points) on 16 vCPUs, summing to 20 min.", "r²SCAN DFPT permittivity and Born charges with their ground state (20 atoms, 36 k-points, further k-points of its own for the field's response): 23 s on 16 vCPUs (AMD EPYC).", "phono3py and FourPhonon, phonon Boltzmann transport with three-phonon scattering and randomly sampled four-phonon processes, after a fit of force constants to given forces (20 atoms, 315 three-phonon q-points): 6.3 min on 16 vCPUs (AMD EPYC).", "Together these used 7.2 vCPU-hours."]}}